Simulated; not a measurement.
{"formula": "Ca3Ni2Cu2Sb4", "space_group": "P-3m1", "property": "Mössbauer parameters", "of": {"nucleus": "121Sb"}, "method": {"name": "r²SCAN", "program": "dft", "known_error": "In our tests its isomer shifts missed 16 measured ones by 0.5 mm/s on average, and its quadrupole couplings missed 83 measured ones of various elements, three of them Sb's, by 10% in the median."}, "notes": ["The parameters are for atoms at rest. Velocities are for the γ ray of 37.13 keV. The coupling is eQVzz, for the ground level's tabulated quadrupole moment Q of −543 mb (Stone, IAEA, INDC(NDS)-0833, 2021). A site's number counts its element's sites in the structure's order.", "The isomer shift is against InSb, from the density at the nucleus by a straight line that is fitted to the measured shifts of 16 sites. In our tests that line put InSb itself at +0.47 mm/s, and not at zero. How well it ranks similar crystals hasn't been tested.", "Spin–orbit coupling is left out, which can move the gradients at and beside Sb. In our tests it moved some heavy elements' by next to nothing, and Bi's in Bi₂Se₃ by over half."], "values": {"sites": {"Sb1": {"isomer_shift_mm_per_s": 2.15, "quadrupole_coupling_mm_per_s": 1.67, "Vzz_1e21_V_per_m2": -3.8, "asymmetry": 0, "Vzz_axis": "along c"}, "Sb2": {"isomer_shift_mm_per_s": 1.17, "quadrupole_coupling_mm_per_s": 0.7, "Vzz_1e21_V_per_m2": -1.6, "asymmetry": 0, "Vzz_axis": "along c (towards a neighbouring Ni)"}}, "mean_isomer_shift_mm_per_s": 1.66}, "structure": {"cell": {"a": 4.33, "c": 15.435}, "sites": [["Ca", "1a", 0, 0, 0], ["Ca", "2c", 0, 0, 0.2748], ["Ni", "2d", "1/3", "2/3", 0.4348], ["Cu", "2d", "1/3", "2/3", 0.8566], ["Sb", "2d", "1/3", "2/3", 0.1356], ["Sb", "2d", "1/3", "2/3", 0.5949]], "relaxed_in": "r²SCAN", "starting_structure": "a calculated one from the Alexandria database"}, "ground_state": {"method": "r²SCAN", "program": "dft", "energy_above_hull_meV_per_atom": 68, "magnetic_order": "none"}, "notes_on_the_results": {"notes": ["By Löwdin's projections, Sb1's valence shell holds 1.56 s and 4.27 p electrons, of which the p orbital along the axis of Vzz holds 1.49 electrons, and the two across it 1.39 each on average; Sb2's valence shell holds 1.64 s and 3.85 p electrons, of which the p orbital along the axis of Vzz holds 1.30 electrons, and the two across it 1.28 each on average. These counts move charge from anions to cations, so they compare only between sites with like neighbours, and to about 0.03 electron. In our tests an imbalance of under 0.2 electron followed the gradient poorly. In a few test crystals an s electron was worth about −19 mm/s of shift, and a p electron +1."]}, "run_times": {"this_property": ["r²SCAN single point with electric field gradients (11 atoms, 972 k-points): 31 s on 16 vCPUs (Intel Xeon).", "r²SCAN single point with electric field gradients (11 atoms, 450 k-points): 24 s on 4 vCPUs (AMD EPYC).", "r²SCAN single point (11 atoms, 450 k-points): 37 s on 4 vCPUs (AMD EPYC).", "Together these used 12 vCPU-minutes."]}}